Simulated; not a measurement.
{"material": "amorphous HfSiO₄", "defect": "As in place of O", "method": "These results are calculated by density functional theory, in the hybrid HSE06 unless a key names another functional. The film is modelled by 6 periodic cells, with no surface, which were chosen from 8 for a low energy, a wide gap and few dangling bonds. First the learned potential PET-MAD-S 1.6 quenched them from the melt at about 70 K/ps, with springs to keep hot anions from pairing. r²SCAN then aged each by keeping whichever of over 100 local disturbances lowered it, and r²SCAN+rVV10 relaxed it to zero stress. Plain r²SCAN then relaxed its atoms once more. Each site is a random O atom of a cell. The film only relaxes about the defect, and isn't melted or annealed with it, so an impurity that was there during growth may be bonded otherwise. Our plane-wave PAW DFT code relaxed each charge at fixed volume and spin, first in r²SCAN (500 eV) from distorted starts and from the neighbouring charges' structures, and then in HSE06 (450 eV) from the best of those, at Γ. Spin–orbit coupling and zero-point motion are left out. Charged cells have Kumagai and Oba's correction, and vertical levels that of Gake et al., both in our own code, with the film's dielectric constants from perturbation theory in r²SCAN, at Γ in one to three of its cells.", "known_error": "In our tests, mostly on vacancies, H and main-group guests in oxides and nitrides, a site's thermodynamic level in HSE06 moved by 0.05 eV in VASP at the same structures (root mean square), by 0.2 in a cell four times as large, and by 0.2 with 60% more starts, which moved a mean of six sites by 0.1. Most hardly moved, and a few by 1 eV or more. Those starts moved HSE06's vertical levels by 0.4 eV, and formation energies in both HSE06 and r²SCAN by 0.2, apart from two sites in Si₃N₄. Where we compared them, HSE06's gaps of such cells lay from about 1.5 eV under measured ones (SiO₂ and AlN) to about 1 over (Nb₂O₅), so whether a level near an edge is in a real film's gap isn't settled.", "check_against_measurements": "In HSE06, eleven vertical levels in amorphous oxides were 0.9 eV from measured absorption, photoemission and detrapping energies (root mean square), which misses our bar of 0.6, though an absorption also has the attraction that these leave out. The error in a change was 1.2 eV, against 2.1 for predicting none. HSE06's thermodynamic levels in two silicate glasses failed against redox potentials in melts: under 80% of pairs were in order, and changes were worse than predicting none. A melt compensates each charge and these cells don't, and the errors follow the defect's charge, by about 1 eV for each unit.", "definitions": "A level is the Fermi level at which two relaxed charges are equal in energy, whatever barrier lies between them. A vertical level keeps the atoms of its first charge, and has no attraction between electron and hole. Each method's edges are its own highest filled and lowest empty levels of the same cell with nothing added. They can be tail states, and they and the film's own traps can lie on the miscoordinated atoms that a fast quench leaves. U is the level at which a charge gains an electron less that at which it loses one. It is given only at sites where every carrier is on or beside the defect, so its mean needn't be the difference of the mean levels. A carrier counts as spread if under about half of it lies in a sphere of 15 atoms' volume. So small a cell can't hold a shallow, hydrogen-like state. A state with no unpaired electron is spin-restricted. Each method has its own state of each charge, which is the lowest that it found, except that one with a spread carrier has to be 0.7 eV lower to count, and one with a carrier trapped elsewhere 0.5 eV. Charges that weren't tried can be lower, as the film itself can trap further carriers. A bond is any contact within 0.45 Å of the covalent radii's sum that no third atom bridges at over 80°. Formation energies have the Fermi level at the method's own valence edge, and exchange atoms with black As and O₂ molecules. They leave out what the glass itself gained, where undoing the defect shows a gain. An atom's spin or share is that in its Voronoi cell.", "charges_tried": ["+1", "0", "−1"], "site": "5 of 6", "place_angstrom": [5.75, 6.94, 8.07], "bonds_of_the_O_that_was_there_in_r2scan": "Hf at 2.02, Hf at 2.06, Hf at 2.28 Å", "the_host_cells_atoms_by_number_of_bonds_in_r2scan": {"Hf": {"5": 5, "6": 9, "7": 4}, "O": {"2": 40, "3": 29, "4": 3}, "Si": {"4": 18}}, "structure_before_relaxing_made_from_the_r2scan_host": {"lattice_angstrom": [[11.917, 0.089, -0.048], [0.1, 10.959, -0.023], [-0.044, -0.022, 11.707]], "positions_angstrom": {"Hf1": [8.77, 1.28, 11.3], "Hf2": [3.52, 7.93, 1.06], "Hf3": [5.63, 10.28, 0.23], "Hf4": [7.26, 10.35, 9.0], "Hf5": [11.68, 1.98, 4.82], "Hf6": [3.83, 9.63, 4.35], "Hf7": [6.43, 8.06, 6.2], "Hf8": [4.87, 8.41, 9.19], "Hf9": [7.52, 6.52, 8.94], "Hf10": [10.15, 3.34, 2.2], "Hf11": [7.11, 8.44, 2.9], "Hf12": [7.24, 3.29, 9.19], "Hf13": [11.33, 5.19, 5.19], "Hf14": [0.29, 3.2, 10.49], "Hf15": [1.76, 10.79, 9.39], "Hf16": [8.92, 8.49, 11.28], "Hf17": [0.06, 0.48, 0.44], "Hf18": [10.35, 4.05, 7.98], "O19": [3.36, 3.97, 8.41], "O20": [3.06, 6.53, 9.05], "O21": [10.43, 0.71, 10.25], "O22": [10.52, 1.32, 3.08], "O23": [12.01, 10.23, 8.63], "O24": [9.33, 9.65, 9.22], "O25": [10.73, 4.71, 10.14], "O26": [1.11, 6.04, 4.98], "O27": [8.04, 8.33, 4.79], "O28": [8.25, 10.84, 2.82], "O29": [1.53, 7.56, 7.08], "O30": [10.36, 8.79, 5.96], "O31": [9.82, 6.41, 4.9], "O32": [5.85, 2.89, 10.71], "O33": [8.52, 4.91, 8.46], "O34": [10.9, 3.3, 6.06], "O35": [6.68, 6.6, 2.67], "O36": [0.69, 7.6, 9.62], "O37": [2.1, 0.93, 7.92], "O38": [6.04, 6.36, 5.38], "O39": [10.88, 8.17, 11.49], "O40": [10.05, 0.55, 7.5], "O41": [5.52, 9.01, 1.8], "O42": [1.62, 1.9, 5.44], "O43": [7.21, 8.32, 9.88], "O44": [6.12, 0.85, 1.35], "O45": [4.07, 4.96, 10.86], "O46": [11.17, 2.48, 0.46], "O47": [8.79, 6.39, 10.75], "O48": [5.72, 9.12, 4.58], "O49": [7.51, 0.25, 7.24], "O50": [1.34, 0.48, 1.91], "O51": [11.59, 3.72, 3.56], "O52": [8.39, 8.41, 1.4], "O53": [8.7, 1.75, 5.4], "O54": [8.72, 2.66, 7.79], "O55": [5.89, 9.38, 7.68], "O56": [8.45, 2.06, 1.49], "O57": [3.17, 10.62, 5.87], "O58": [5.26, 4.59, 3.55], "O59": [1.71, 7.49, 0.34], "O60": [3.64, 10.64, 0.53], "O61": [10.53, 9.63, 3.43], "O62": [11.61, 11.06, 5.31], "O63": [3.98, 2.03, 6.62], "O64": [7.8, 10.4, 11.31], "O65": [11.17, 5.58, 7.12], "O66": [5.84, 3.29, 7.88], "O67": [8.3, 7.44, 7.07], "O68": [1.64, 4.57, 10.28], "O69": [4.63, 8.21, 11.17], "O70": [11.74, 2.81, 8.69], "O71": [3.7, 0.37, 3.22], "O72": [0.91, 9.76, 11.18], "O73": [3.19, 7.84, 5.03], "O74": [5.96, 4.7, 0.99], "O75": [5.39, 10.35, 9.91], "O76": [4.39, 4.5, 6.05], "O77": [10.21, 10.81, 1.0], "O78": [7.63, 1.3, 9.68], "O79": [8.87, 3.71, 3.67], "O80": [2.84, 9.01, 8.9], "O81": [6.82, 2.05, 3.62], "O82": [2.78, 9.19, 2.49], "O83": [6.51, 5.19, 10.09], "O84": [8.66, 3.46, 10.85], "O85": [9.91, 4.9, 1.0], "O86": [6.94, 3.88, 5.46], "O87": [0.75, 8.63, 4.77], "O88": [1.23, 1.33, 10.74], "O89": [4.13, 6.35, 1.94], "Si90": [8.7, 1.27, 6.96], "Si91": [7.29, 1.24, 2.34], "Si92": [7.84, 2.89, 4.58], "Si93": [0.51, 8.15, 11.15], "Si94": [2.66, 1.13, 6.41], "Si95": [5.55, 4.38, 11.16], "Si96": [5.65, 4.84, 5.11], "Si97": [10.5, 10.73, 8.84], "Si98": [9.23, 7.66, 5.71], "Si99": [9.9, 10.86, 2.62], "Si100": [9.46, 4.92, 11.15], "Si101": [11.31, 9.56, 4.89], "Si102": [1.93, 7.63, 8.61], "Si103": [4.38, 3.44, 7.26], "Si104": [5.5, 5.56, 2.29], "Si105": [2.92, 10.8, 1.99], "Si106": [3.04, 4.97, 9.63], "Si107": [1.69, 7.47, 5.45], "As108": [5.75, 6.94, 8.07]}}, "gap_in_hse06_ev": 5.92, "gap_in_r2scan_ev": 4.71, "levels": [{"charges": "+1/0", "above_valence_edge_in_hse06_ev": 3.37, "below_conduction_edge_in_hse06_ev": 2.55, "above_valence_edge_in_r2scan_ev": 2.46}, {"charges": "0/−1", "above_valence_edge_in_hse06_ev": 3.21, "below_conduction_edge_in_hse06_ev": 2.71, "above_valence_edge_in_r2scan_ev": 2.46}, {"charges": "+1/−1", "above_valence_edge_in_hse06_ev": 3.29, "below_conduction_edge_in_hse06_ev": 2.63, "above_valence_edge_in_r2scan_ev": 2.46}], "vertical_levels": [{"from_charge": "+1", "to_charge": "0", "above_valence_edge_in_hse06_ev": 5.24, "below_conduction_edge_in_hse06_ev": 0.68}, {"from_charge": "0", "to_charge": "+1", "above_valence_edge_in_hse06_ev": 1.56, "below_conduction_edge_in_hse06_ev": 4.36}, {"from_charge": "0", "to_charge": "−1", "above_valence_edge_in_hse06_ev": 4.55, "below_conduction_edge_in_hse06_ev": 1.37}, {"from_charge": "−1", "to_charge": "0", "above_valence_edge_in_hse06_ev": 2.05, "below_conduction_edge_in_hse06_ev": 3.87}], "u_by_charge_in_hse06_ev": {"0": -0.15}, "states_in_hse06": [{"charge": "+1", "unpaired_electrons": 0, "carriers": "on or beside the defect", "lowest_of_the_charges_tried_at_fermi_levels": "below 3.29 eV", "formation_energy_in_r2scan_ev": 4.34, "correction_included_in_hse06_ev": 0.31, "bonds_of_the_added_As": "O at 2.10, Hf at 2.59, Hf at 2.77 Å", "new_bonds_between_anions": ["O83–As108 at 2.10 Å"], "other_minima": [{"uncorrected_energy_over_this_in_hse06_ev": 0.97, "unpaired_electrons": 2}], "unpaired_electrons_tried_in_either_method": [0, 2], "starts": {"HSE06": 3, "r²SCAN": 19}, "largest_force_ev_per_angstrom": 0.035, "relaxed_positions_of_atoms_that_moved_over_0.15_angstrom": {"Hf1": [8.87, 1.45, 11.36], "Hf2": [3.0, 7.57, 0.92], "Hf3": [5.51, 10.79, 0.35], "Hf4": [7.23, 10.47, 9.13], "Hf5": [11.87, 1.98, 4.82], "Hf6": [3.69, 9.49, 4.21], "Hf7": [6.45, 8.28, 6.14], "Hf8": [4.93, 8.4, 9.5], "Hf9": [8.04, 6.77, 8.91], "Hf10": [10.34, 3.29, 2.18], "Hf11": [7.11, 8.71, 2.89], "Hf12": [7.3, 3.45, 9.23], "Hf13": [11.11, 5.13, 5.05], "Hf14": [0.29, 2.85, 10.49], "Hf15": [1.77, 10.46, 9.26], "Hf16": [8.84, 8.7, 11.41], "Hf17": [-0.12, -0.08, 0.18], "O19": [3.59, 3.55, 8.52], "O20": [2.48, 5.89, 8.82], "O21": [10.3, 0.55, 10.19], "O23": [11.91, 10.08, 8.65], "O24": [9.19, 9.56, 9.1], "O25": [10.92, 4.6, 10.12], "O26": [0.88, 6.0, 4.84], "O27": [8.02, 8.51, 4.8], "O28": [8.18, 11.05, 2.88], "O29": [1.48, 7.5, 6.93], "O31": [9.72, 6.52, 4.75], "O32": [5.89, 3.23, 10.72], "O33": [8.69, 4.97, 8.62], "O35": [6.38, 6.95, 2.75], "O36": [0.55, 7.49, 9.45], "O37": [2.21, 0.67, 7.91], "O38": [5.75, 6.48, 5.84], "O39": [10.94, 8.78, 11.35], "O41": [5.72, 9.54, 1.78], "O42": [1.77, 1.81, 5.51], "O43": [7.17, 8.32, 10.08], "O44": [6.18, 1.33, 1.35], "O45": [4.06, 5.17, 10.76], "O46": [11.03, 2.2, 0.36], "O47": [9.12, 6.5, 10.8], "O49": [7.45, 0.33, 7.36], "O50": [1.03, 0.18, 1.72], "O51": [11.79, 3.64, 3.51], "O53": [8.58, 1.9, 5.51], "O54": [8.83, 2.69, 7.92], "O55": [5.99, 9.2, 7.83], "O56": [8.56, 2.24, 1.56], "O57": [3.18, 10.4, 5.82], "O58": [5.29, 4.84, 3.69], "O59": [1.21, 7.0, 0.28], "O60": [3.57, 11.1, 0.55], "O63": [4.15, 1.72, 6.63], "O65": [10.99, 5.59, 6.97], "O66": [6.06, 2.91, 7.84], "O68": [1.91, 3.89, 10.52], "O69": [4.29, 8.11, 11.32], "O71": [3.25, 0.28, 3.25], "O72": [1.35, 9.39, 11.14], "O73": [3.04, 7.69, 4.78], "O74": [5.9, 5.01, 1.04], "O76": [4.53, 4.21, 6.11], "O77": [10.04, 10.84, 1.06], "O78": [7.61, 1.44, 9.8], "O79": [9.2, 3.86, 3.82], "O80": [2.89, 8.57, 8.87], "O81": [6.94, 2.43, 3.64], "O82": [2.78, 9.1, 2.17], "O83": [6.55, 5.56, 10.13], "O85": [10.19, 4.87, 0.97], "O86": [7.15, 4.27, 5.47], "O87": [0.7, 8.61, 4.63], "O88": [1.05, 0.91, 10.59], "O89": [3.88, 6.3, 2.04], "Si91": [7.34, 1.53, 2.4], "Si92": [7.99, 3.16, 4.65], "Si93": [0.45, 8.0, 10.98], "Si94": [2.77, 0.93, 6.41], "Si95": [5.56, 4.7, 11.19], "Si96": [5.67, 4.94, 5.26], "Si97": [10.4, 10.62, 8.75], "Si100": [9.68, 4.95, 11.14], "Si102": [1.83, 7.31, 8.46], "Si103": [4.57, 3.11, 7.3], "Si104": [5.36, 5.76, 2.38], "Si105": [2.7, 10.77, 1.86], "Si106": [3.02, 4.59, 9.62], "Si107": [1.55, 7.38, 5.3], "As108": [5.64, 6.01, 8.29]}}, {"charge": "0", "unpaired_electrons": 1, "carriers": "on or beside the defect", "formation_energy_in_r2scan_ev": 6.8, "bonds_of_the_added_As": "Hf at 2.62, Hf at 2.65, Hf at 2.85 Å", "atoms_with_most_spin": [{"atom": "As108", "spin": 0.53}, {"atom": "O38", "spin": 0.14, "from_the_added_atom_angstrom": 2.6, "bonds": "Si at 1.61, Hf at 1.97 Å"}, {"atom": "Hf8", "spin": 0.1, "from_the_added_atom_angstrom": 2.6, "bonds": "O at 2.00, O at 2.09, O at 2.09, O at 2.12, O at 2.42, As at 2.62 Å"}], "unpaired_electrons_tried_in_either_method": [1], "starts": {"HSE06": 1, "r²SCAN": 13}, "largest_force_ev_per_angstrom": 0.039, "relaxed_positions_of_atoms_that_moved_over_0.15_angstrom": {"Hf1": [8.88, 1.4, 11.38], "Hf2": [3.09, 7.63, 0.87], "Hf3": [5.54, 10.67, 0.34], "Hf4": [7.27, 10.46, 9.11], "Hf5": [11.86, 1.95, 4.84], "Hf6": [3.74, 9.5, 4.22], "Hf7": [6.41, 8.22, 6.19], "Hf8": [4.88, 8.5, 9.36], "Hf9": [7.76, 6.62, 8.97], "Hf10": [10.35, 3.27, 2.2], "Hf11": [7.13, 8.59, 2.9], "Hf13": [11.16, 5.11, 5.08], "Hf14": [0.31, 2.89, 10.53], "Hf15": [1.8, 10.54, 9.29], "Hf16": [8.86, 8.63, 11.36], "Hf17": [-0.09, -0.04, 0.22], "O19": [3.53, 3.63, 8.43], "O20": [2.4, 5.94, 8.9], "O25": [10.93, 4.62, 10.14], "O26": [0.92, 5.98, 4.83], "O28": [8.19, 11.01, 2.88], "O29": [1.47, 7.49, 6.93], "O32": [5.83, 3.07, 10.67], "O33": [8.69, 4.96, 8.57], "O35": [6.47, 6.82, 2.65], "O36": [0.5, 7.55, 9.45], "O37": [2.29, 0.7, 7.92], "O38": [5.87, 6.46, 5.48], "O39": [10.95, 8.77, 11.39], "O41": [5.74, 9.44, 1.81], "O42": [1.78, 1.78, 5.52], "O43": [7.2, 8.33, 10.03], "O44": [6.19, 1.23, 1.34], "O45": [4.14, 5.17, 10.67], "O46": [11.09, 2.2, 0.41], "O47": [9.09, 6.48, 10.8], "O49": [7.48, 0.37, 7.36], "O50": [1.09, 0.21, 1.76], "O51": [11.8, 3.62, 3.54], "O53": [8.64, 1.86, 5.49], "O54": [8.85, 2.7, 7.89], "O55": [6.0, 9.35, 7.81], "O56": [8.56, 2.2, 1.57], "O57": [3.25, 10.42, 5.83], "O59": [1.29, 7.04, 0.25], "O60": [3.62, 11.08, 0.55], "O63": [4.19, 1.78, 6.61], "O66": [6.05, 3.1, 7.83], "O68": [1.95, 3.89, 10.53], "O69": [4.33, 8.24, 11.26], "O71": [3.33, 0.29, 3.25], "O72": [1.35, 9.44, 11.15], "O73": [3.04, 7.72, 4.78], "O74": [5.87, 4.84, 1.0], "O76": [4.52, 4.25, 6.01], "O77": [10.08, 10.85, 1.08], "O78": [7.67, 1.41, 9.8], "O79": [9.19, 3.82, 3.8], "O80": [2.82, 8.65, 8.87], "O81": [6.95, 2.35, 3.64], "O82": [2.81, 9.11, 2.18], "O83": [6.73, 5.32, 10.22], "O85": [10.18, 4.85, 0.99], "O86": [7.13, 4.18, 5.43], "O87": [0.66, 8.58, 4.65], "O88": [1.1, 0.97, 10.64], "O89": [3.95, 6.32, 1.95], "Si91": [7.35, 1.46, 2.39], "Si92": [8.0, 3.09, 4.63], "Si93": [0.46, 8.04, 10.99], "Si94": [2.83, 0.95, 6.41], "Si95": [5.59, 4.56, 11.14], "Si100": [9.67, 4.94, 11.15], "Si102": [1.79, 7.35, 8.48], "Si103": [4.57, 3.2, 7.25], "Si104": [5.39, 5.67, 2.3], "Si105": [2.75, 10.78, 1.88], "Si106": [3.03, 4.63, 9.6], "Si107": [1.56, 7.38, 5.3], "As108": [5.31, 6.3, 7.99]}}, {"charge": "−1", "unpaired_electrons": 0, "lowest_of_the_charges_tried_at_fermi_levels": "above 3.29 eV", "formation_energy_in_r2scan_ev": 9.26, "correction_included_in_hse06_ev": 0.04, "bonds_of_the_added_As": "Hf at 2.52, Hf at 2.56, Hf at 2.67 Å", "unpaired_electrons_tried_in_either_method": [0], "starts": {"HSE06": 1, "r²SCAN": 8}, "largest_force_ev_per_angstrom": 0.028, "relaxed_positions_of_atoms_that_moved_over_0.15_angstrom": {"Hf8": [4.81, 8.6, 9.19], "Hf11": [6.99, 8.25, 2.9], "O19": [3.36, 3.76, 8.36], "O20": [2.4, 6.14, 8.94], "O29": [1.44, 7.69, 7.02], "O32": [5.76, 2.88, 10.57], "O35": [6.62, 6.44, 2.41], "O36": [0.47, 7.68, 9.57], "O37": [2.28, 0.8, 7.97], "O38": [5.99, 6.43, 5.09], "O45": [4.11, 5.07, 10.65], "O68": [1.8, 4.13, 10.47], "O74": [5.71, 4.47, 0.96], "O75": [5.47, 10.47, 9.95], "O80": [2.74, 8.84, 8.98], "O83": [6.66, 5.14, 10.24], "Si102": [1.73, 7.53, 8.57], "Si104": [5.38, 5.44, 2.2], "Si106": [2.96, 4.77, 9.56], "As108": [5.2, 6.44, 7.95]}}]}